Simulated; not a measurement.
{"film": "amorphous In–Zn oxide (In:Zn = 2:1)", "defect": "one H in an oxygen vacancy", "method": "Plane-wave PAW DFT in VASP 6.6.1, with the potentials In_d, Ga_d_GW, Zn, O and H, at 450 eV, in a periodic amorphous cell of about 72 metal atoms, made self-consistent at the one k-point (¼, ¼, ¼). Each run begins with a rough one in PBEsol, which in a charged cell gives a BRMIX warning, as it starts from neutral atoms. Every run is a single point at a structure that r²SCAN relaxed in our DFT code, in a cell that a learned potential had quenched. A defect's structure is a minimum from a search about one site. It needn't be the lowest there, nor its charge the stable one. The cell has one defect for about 100 O, and a uniform background cancels any charge. Its O are matched to the perfect film's by the least movement, which also names any vacant site, and a distance from the defect is from the nearest of that site and its H. r²SCAN and LAK are meta-GGAs, and HSE06 is a screened hybrid. A quadrupole coupling, as NMR sees it, is C_Q = eQV_zz/h, where V_zz is the largest principal value in size of the electric field gradient at the nucleus, with the atoms at rest and no spin. η is that tensor's asymmetry, from 0 to 1, and near 1 the sign of C_Q means little. Q is 2.85783 for ²H, −25.58 for ¹⁷O, 772 for ¹¹⁵In, 107 for ⁷¹Ga and 122 for ⁶⁷Zn, in mb (Pyykkö, Mol. Phys. 116, 1328, 2018), the last good to 8%. The cores are frozen, so their polarisation is left out. The atoms described are any H, any hydroxyl's O, the nearest metal to any H on metal and, where electrons are trapped, the nearby metal or pair of metals whose spheres gain most s electrons in r²SCAN. Beside an H, those must also match the metals that hold the electrons in our DFT code. If that leaves no O or no metal, the most changed one is added, which is that within 4 Å whose 1s level the defect moves most, up or down. In, Ga and Zn count as bonded to O within 2.65, 2.35 and 2.5 Å, and to H within 2.45, 2.2 and 2.25, and H to O within 1.3.", "film's_making": "The film is modelled by 8 cubic, periodic and stoichiometric cells of 168 atoms, with no surface and no hydrogen of their own. A learned potential cooled each from a melt, at 30 K/ps from 1,900 to 700 K, at no pressure. Most compositions were cooled more slowly, but those like this one then tend to crystallise. r²SCAN relaxed the cells to zero pressure, though a cube keeps a shear stress of about 1 GPa, and aged them: it put a vacancy (neutral, and +2) or a proton at each O, or a hydride beside each metal atom, relaxed, undid that and relaxed again, and kept any form that was over 0.04 eV lower with no O–O or metal–metal bond. A wider search can still find lower ones. A sputtered or ALD film isn't made so, and its structure may differ.", "known_errors": "Against PySCF's r²SCAN with all electrons in 11 small molecules, the gradients at In, Ga and Zn were on average 10 to 12% too small with the usual potentials, and 2 to 4% with semicore ones, which free the next s and p shells. With either they were about 4% too small at O, and 3% too large at H. In four cells of amorphous InGaZnO₄, semicore potentials raised In's by 10%, Ga's by 9% and Zn's by 4%. No value here is corrected for that. In five defects' cells with the usual potentials, a cutoff of 600 eV or four k-points moved an element's in r²SCAN by under 1% on average. No larger cell was tried, and no second code has repeated a film.", "lab_check": "Against seven measured couplings of Zn, Ga and O in crystalline oxides and hydroxides, r²SCAN's median miss was 20%, which misses our bar of 15%, LAK's 20% and HSE06's 18%. r²SCAN's were 20 to 26% too small at three Ga, 43% at the one Zn, and up to 17% too large at three O. With semicore potentials, which we tried afterwards, its median miss was 18%. We found none at In or H, or in a film.", "series": "Quadrupole couplings: single H atoms in oxygen vacancies in amorphous In–Zn oxide (In:Zn = 2:1)", "cell": {"name": "cell 3, site 109, from a later search", "atoms_with_no_defect": "In48 Zn24 O96", "side_Å": 13.03, "film's_density_g/cm³": 6.48}, "charge": "−1", "hydrogen_is": "H on metal", "metals_about_the_vacant_site_in_the_perfect_film": "In4", "atoms_within_4_Å_of_the_defect_or_described_below,_by_their_numbers_in_this_cell,_xyz_in_Å": "the vacant site: 2.16 0.13 -1.17; H 167: 0.00 0.00 0.00; In 24: 0.74 -0.14 -1.76; In 25: 3.14 1.49 -2.02; In 8: -1.44 1.26 0.28; In 38: 3.33 -1.64 -2.34; In 42: 3.36 0.34 1.09; O 162: -0.34 -2.01 -1.72; O 151: 4.17 -1.40 -0.29; O 135: 0.12 2.69 -0.04; O 106: 3.98 1.91 -0.17; O 131: 1.57 -1.20 -3.48; O 157: -2.35 -0.62 1.26; In 20: -2.07 -1.82 -0.48; O 105: -2.52 0.26 -1.22; O 140: 4.69 0.02 -2.67; O 99: -0.19 0.15 3.09; O 102: -0.22 1.49 -2.80; O 73: 2.37 -1.40 1.76; O 159: 2.65 1.39 -4.19; O 79: 2.51 -3.43 -1.29; Zn 67: 0.50 3.21 -1.94; O 123: 2.47 3.52 -2.37; O 95: 2.30 1.78 2.19; In 4: 3.12 -2.93 0.63; O 120: -1.08 -3.48 0.54; In 31: -1.62 -1.48 3.04; Zn 48: 1.25 -1.33 3.28; O 158: -2.38 2.19 2.00; Zn 65: 0.68 1.47 -4.55", "about_this_form": ["A wider search in r²SCAN has since found a lower form at this site and charge.", "In r²SCAN this form's highest filled level lies over the conduction edge or within 0.3 eV of it, so in a larger cell the band may take its electrons.", "Its H is bonded as at charge +1, and metals nearby trap the two further electrons. Except in Ga-rich films with no In, such forms nearly always lie over their site's form at +1 in HSE06, even with the Fermi level at the conduction edge."], "nuclei": [{"nucleus": "²H of atom 167", "is": "an H on metal", "neighbours_(and_how_many_O_each_metal_has)": "In at 1.91 Å (3 O), In at 1.93 Å (5 O); nearest O at 2.67 and 2.69 Å", "C_Q_MHz": {"r²SCAN": 0.04, "LAK": 0.042, "HSE06": 0.042}, "η": {"r²SCAN": 0.44, "LAK": 0.43, "HSE06": 0.46}}, {"nucleus": "¹⁷O of atom 105", "is": "the most changed O within 4 Å", "neighbours_(and_how_many_O_each_metal_has)": "In at 2.11 Å (5 O), In at 2.15 Å (6 O), In at 2.26 Å (6 O)", "from_the_defect_Å": 2.81, "in_the_perfect_film": "In at 2.08 Å (5 O), In at 2.23 Å (6 O), In at 2.24 Å (5 O), In at 2.28 Å (6 O)", "moved_from_there_Å": 0.79, "in_the_perfect_film_in_r²SCAN": {"C_Q_MHz": -1.6, "η": 0.43}, "C_Q_MHz": {"r²SCAN": 3.05, "LAK": 2.79, "HSE06": 3.28}, "η": {"r²SCAN": 0.23, "LAK": 0.24, "HSE06": 0.25}}, {"nucleus": "¹¹⁵In of atom 24", "is": "a metal with a share of the trapped electrons", "neighbours": "O at 2.16, 2.17 and 2.19 Å; H at 1.91 Å; nearest metal In at 2.91 Å", "from_the_defect_Å": 1.56, "in_the_perfect_film": "O at 2.09, 2.10, 2.11, 2.13 and 2.24 Å; nearest metal In at 3.12 Å", "moved_from_there_Å": 0.56, "s_electrons_gained_in_r²SCAN": 0.11, "in_the_perfect_film_in_r²SCAN": {"C_Q_MHz": 199, "η": 0.55}, "C_Q_MHz": {"r²SCAN": 169, "LAK": 171, "HSE06": 178}, "η": {"r²SCAN": 0.44, "LAK": 0.42, "HSE06": 0.4}}, {"nucleus": "¹¹⁵In of atom 25", "is": "a metal with a share of the trapped electrons", "neighbours": "O at 2.07, 2.16, 2.23 and 2.24 Å; nearest metal In at 2.91 Å", "from_the_defect_Å": 1.88, "in_the_perfect_film": "O at 2.04, 2.13, 2.17, 2.18 and 2.19 Å; nearest metal In at 3.10 Å", "moved_from_there_Å": 0.32, "s_electrons_gained_in_r²SCAN": 0.09, "in_the_perfect_film_in_r²SCAN": {"C_Q_MHz": 325, "η": 0.36}, "C_Q_MHz": {"r²SCAN": 191, "LAK": 180, "HSE06": 196}, "η": {"r²SCAN": 0.77, "LAK": 0.73, "HSE06": 0.77}}], "other_atoms_within_4_Å": {"columns": "the atom (and its neighbours), its distance from the defect in Å, C_Q in MHz in the perfect film in r²SCAN, the same here in r²SCAN, LAK and HSE06, and η here in r²SCAN", "rows": ["In 8 (5 O and 1 H, was 5 O) 1.93 312 198 197 209 0.75", "In 38 (5 O, was 6 O) 2.43 -90 -58 -58 -62 0.83", "In 42 (5 O, was 6 O) 2.57 -180 287 281 301 0.55", "O 162 (In4) 2.67 -2.60 -2.21 -2.10 -2.31 0.76", "O 151 (In3Zn) 2.67 1.98 -1.70 -1.55 1.79 0.95", "O 135 (In2Zn) 2.69 5.28 4.65 4.37 4.85 0.31", "O 106 (In3) 2.73 2.74 3.77 3.39 3.98 0.66", "O 131 (In3) 2.74 3.36 3.94 -3.73 -4.16 1.00", "O 157 (In3Zn) 2.74 -2.29 -3.05 -2.92 -3.19 0.64", "In 20 (6 O) 2.80 -139 -164 -163 -171 0.70", "O 140 (In4) 2.95 2.27 -2.53 -2.39 -2.62 0.84", "O 99 (In3Zn) 3.10 3.90 4.57 4.19 4.83 0.28", "O 102 (In2Zn2) 3.18 1.45 1.13 1.06 1.19 0.68", "O 73 (In2Zn) 3.26 4.58 4.64 4.13 4.97 0.51", "O 159 (In3Zn) 3.31 2.16 1.83 1.74 1.83 0.75", "O 79 (In4) 3.58 -2.69 -2.76 -2.59 -2.93 0.68", "Zn 67 (4 O) 3.58 -8.2 10.3 10.4 10.4 0.63", "O 123 (In3Zn) 3.61 -2.36 -2.87 -2.76 -2.92 0.50", "O 95 (In3) 3.64 5.54 5.51 5.02 5.85 0.39", "In 4 (4 O) 3.67 307 353 350 371 0.21", "O 120 (In3Zn) 3.68 2.29 2.00 1.90 2.09 0.27", "In 31 (5 O) 3.75 -200 162 161 171 0.90", "Zn 48 (4 O) 3.76 28.1 24.5 24.9 24.8 0.15", "O 158 (In3Zn) 3.80 2.83 2.61 -2.45 2.79 0.98", "Zn 65 (4 O) 3.93 -13.8 -13.5 -13.7 -14.2 0.78"]}, "run_times": ["r²SCAN ground state, with core levels and field gradients, in VASP, 2 runs (168 atoms): 601 to 779 s each on 16 vCPUs (AMD EPYC, Intel Xeon).", "LAK ground state, with core levels and field gradients, in VASP (168 atoms): 669 s on 16 vCPUs (Intel Xeon).", "HSE06 ground state, with core levels and field gradients, in VASP (168 atoms): 2,346 s on 16 vCPUs (Intel Xeon)."]}